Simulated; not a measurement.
{"formula": "MgPt2Zn", "space_group": "I4/mmm", "property": "orbital make-up of the electronic states", "method": {"name": "r²SCAN, with Löwdin's projections of the states", "program": "our DFT code", "known_error": "In our tests on 61 crystals, our DFT code and VASP agreed within 0.05 eV on a centre and 1 point on a share nine times in ten, but another choice of orbitals often changes a share by 10 to 60% of itself, and typically moves a centre by 0.1 eV, or by 0.3 for an early metal's d and 0.7 for a metal's p."}, "notes": ["Our DFT code projects the states on free atoms' orbitals, made orthogonal by Löwdin's method, and our own script averages over energy, so counts and shares are approximate.", "A shell's centre is the mean energy of the middle 80% of its filled states, over all its element's atoms, and its marks are the means around their 10% and 90% points. Its count includes its share of the bonds, so a formally empty shell has one too.", "In our tests against measurement (in arXiv:1505.05245 and arXiv:2007.11150), r²SCAN put the d states of Zn and Cd 1.6 to 3.2 eV too high.", "Energies are from the Fermi level, and states are counted down to −12 eV, or −17 for Zn 3d. A shell may have gaps between its marks, so its centre is a mean and needn't be a level. Weight in a distant band can pull a mark far out, and the centre too.", "Densities of states are of both spins, and are converged to about 5%, except beside narrow peaks and in dips. Those at the Fermi level are averaged over about 0.1 eV, so beside a steep edge they take in its tail.", "These states are calculated without spin–orbit coupling, which would split Pt 5d."], "caution": "Some of these results are doubtful; see the notes after them.", "structure": {"cell": {"a": 4.085, "c": 7.062}, "sites": [["Mg", "2a", 0, 0, 0], ["Pt", "4d", 0, 0.5, 0.25], ["Zn", "2b", 0, 0, 0.5]], "relaxed_in": "r²SCAN", "starting_structure": "a calculated one from the Open Quantum Materials Database"}, "values": {"filled_shells": {"Pt 5d": {"electrons_per_atom": 9.3, "centre_eV": -3.27, "lower_mark_eV": -5.4, "upper_mark_eV": -1.6}, "Zn 3d": {"electrons_per_atom": 10.0, "centre_eV": -7.31, "lower_mark_eV": -7.5, "upper_mark_eV": -6.4}}, "states_at_the_fermi_level_per_eV_per_atom": 0.22, "mean_states_per_eV_per_atom_in_ranges_from_the_fermi_level": {"−1.5 to 0 eV": 0.36, "−0.3 to 0 eV": 0.24, "0 to 0.3 eV": 0.21, "0 to 1.5 eV": 0.24}, "shares_at_the_fermi_level_percent": {"Pt 5d": 37, "Zn 3d": 1, "the rest": 62}, "states_at_the_fermi_level_per_eV_per_atom_of_its_element": {"Pt 5d": 0.17, "Zn 3d": 0.006}}, "ground_state": {"method": "r²SCAN", "program": "our DFT code", "energy_above_hull_meV_per_atom": 0, "magnetic_order": "none"}, "notes_on_the_results": {"notes": ["Within 1.5 eV of the Fermi level the density of states, per eV and atom and averaged over about 0.1 eV, is highest (0.79) at the lower end of that range. Within 1.5 eV of the Fermi level it is lowest (0.18) at +0.55 eV.", "The rest of the states lies in shells that aren't named, such as most elements' outer s, or in no orbital, as between the atoms. At the Fermi level it is so large that the named shells are a poor description. Most metals' empty p shells aren't projected on, so their neighbours' counts and shares take in part of that weight.", "The remaining notes are on the crystal's structure and ground state.", "Learned potentials relaxed some other structures of this formula and put them higher, and DFT didn't calculate them, so one may still be lower."]}, "run_times": {"this_property": ["Our DFT code, r²SCAN single point with density of states (4 atoms, 10×10×10 k-mesh, 19×19×19 k-mesh for the density of states): 24 s on 4 vCPUs (AMD EPYC)."]}}